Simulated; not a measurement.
{"material": "amorphous SiZrO₄ on monolayer WSe₂", "family": "amorphous insulators on monolayer channels", "design": {"channel": "WSe2", "host": "Si", "guest": "Zr", "share": 0.5, "nitrogen": 0}, "what": "one periodic stack of amorphous SiZrO₄ and monolayer WSe₂, with two interfaces", "formula": "W12Zr21H8O88Se24Si21", "method": "A stack is periodic, with one perfect trigonal prismatic sheet of 12 formula units between the two faces of a film of the insulator. The film was melted and quenched alone by the learned potential PET-MAD, with every mass set to 25 u, and four hydrogens on each face, which extra anions balance (two H₂O in an oxide). Restraints kept it within 21 Å, the anions apart, and each hydrogen on an anion near its face. That potential, with D3's dispersion, laid the sheet on the film and set the stack's height. Then r²SCAN+rVV10 relaxed its atoms for up to about eight steps at Γ, and r²SCAN at one other k-point lined up the sheet and the film's middle by the potentials at their atoms. The insulator's edges are medians over 6 cells of the glass alone, which PET-MAD quenched and r²SCAN relaxed. They are from PBE0 with 1/ε∞ of exact exchange, in one snapshot of PET-MAD's zero-point and 300 K vibrations. The sheet is cut from the 2H crystal, as r²SCAN+rVV10 relaxes that. Its edges are the free sheet's in HSE06, each moved as spin–orbit coupling moves r²SCAN's. The code is our DFT code, but for the crystal, the spin–orbit shifts and the glass's ε∞, which are VASP's.", "check_against_measurements": {"summary": "This method failed its check, against 20 barriers for holes by photoemission on MoS₂ and WS₂ of one or more layers. A change of insulator was 1.31 eV off (root mean square), where 0.5 was allowed and predicting no change gives 1.28. The values were 1.0 eV off, and the worst, one each of TiO₂ and ZnO, 2.5 eV. Three changes of channel on silica were 0.95 eV off, against 0.57. Six conduction edges by internal photoemission were from 0.4 eV too low to 1.4 eV too high. These figures are from before hydrogen was tethered to the anions in the melt. The channel's gap, which the barrier for electrons subtracts, is unchecked, as are the density, the permittivity and the bonds.", "properties": {}}, "caveats": ["The barriers rest on the dipoles of the film's faces, which the potential and the assumed amount of hydrogen set, and the standard errors leave that out. The potential feels no long-range field, and nothing keeps a film unpolarised. So a stack's barriers are for the film's middle, between faces whose own can differ by 2 eV. An insulator that is grown on a sheet may meet it quite differently, and its screening of the sheet's gap isn't included.", "A stack has a gap if r²SCAN gives it over 0.3 eV at its one k-point. The others are averaged in, and the mean is unsound if they are the majority.", "By our own rule, a cell is partly crystallised if its cations' strongest Bragg peak is over half a perfect crystal's. Glassy ones have 0.15 to 0.4 of it, and some lie between.", "The hybrid's gaps of these glasses can miss those of real films by about 2 eV either way. Silica's is 9.9 eV against a measured 8.9 (Afanas'ev and Stesmans, 2000).", "The quick quench leaves defects in some films, such as molecules of water, or silicon with under four anions."], "against_photoemission": "This very pair wasn't compared. In the check's SiO₂ on multilayer WSe₂, the insulator's conduction edge over the channel's valence edge is 0.41 eV below one group's measured value. This design may miss by another amount.", "this_stack": {"electron_barrier_ev": 1.647, "hole_barrier_ev": 3.899, "r2scan_gap_at_one_k_point_ev": 2.298}, "mean_of_all_stacks": {"electron_barrier_ev": 1.36, "hole_barrier_ev": 4.186, "percent_with_a_gap": 100.0}, "partly_crystallised": false, "strongest_bragg_peak_of_the_cations": 0.228, "closest_pair_across_without_hydrogen": {"atoms": "Se–O", "angstrom": 3.1}, "hydrogens_on_no_anion": 0, "oxygens_with_two_or_more_hydrogens": 0, "silicons_with_under_four_anions": 0, "quench_ps": 14.1, "structure_from_learned_potential": {"lattice_angstrom": [[11.424, 0.0, 0.0], [-5.712, 9.894, 0.0], [0.0, 0.0, 27.898]], "sites_fractional": [["W", 0.1648, 0.6535, 0.0593], ["Se", 0.8321, 0.3196, 0.9996], ["Se", 0.8311, 0.3198, 0.118], ["W", 0.3316, 0.9867, 0.0592], ["Se", 0.9995, 0.6525, 0.9988], ["Se", 0.9981, 0.6537, 0.1186], ["W", 0.1646, 0.1528, 0.059], ["Se", 0.8325, 0.8205, 0.9989], ["Se", 0.8348, 0.8202, 0.1161], ["W", 0.3322, 0.4875, 0.0592], ["Se", 0.9982, 0.1534, 0.9996], ["Se", 0.998, 0.1531, 0.1185], ["W", 0.4989, 0.82, 0.0591], ["Se", 0.1653, 0.4872, 0.9998], ["Se", 0.165, 0.4867, 0.1188], ["W", 0.4994, 0.3201, 0.059], ["Se", 0.1668, 0.988, 0.999], ["Se", 0.1648, 0.9865, 0.1184], ["W", 0.6651, 0.6529, 0.0582], ["Se", 0.3323, 0.3203, 0.9999], ["Se", 0.3321, 0.3199, 0.1184], ["W", 0.8318, 0.9875, 0.0586], ["Se", 0.4982, 0.6535, 0.9993], ["Se", 0.4999, 0.6537, 0.1184], ["W", 0.6643, 0.1526, 0.0588], ["Se", 0.332, 0.82, 0.9998], ["Se", 0.3321, 0.8199, 0.1187], ["W", 0.8327, 0.4876, 0.0588], ["Se", 0.4975, 0.1523, 0.9997], ["Se", 0.4988, 0.1536, 0.1186], ["W", 0.001, 0.8199, 0.058], ["Se", 0.6654, 0.4861, 0.9991], ["Se", 0.666, 0.4878, 0.1182], ["W", 0.9989, 0.3202, 0.059], ["Se", 0.6646, 0.9865, 0.9993], ["Se", 0.6654, 0.9866, 0.1185], ["Si", 0.2786, 0.3445, 0.5473], ["O", 0.9776, 0.8333, 0.4368], ["O", 0.5926, 0.5882, 0.2708], ["Zr", 0.7143, 0.6949, 0.4098], ["O", 0.6002, 0.8059, 0.4537], ["O", 0.6411, 0.0927, 0.485], ["O", 0.6197, 0.8842, 0.7837], ["O", 0.5532, 0.6138, 0.5964], ["Si", 0.3989, 0.0785, 0.7702], ["Si", 0.4047, 0.5939, 0.6072], ["O", 0.3881, 0.5551, 0.4599], ["O", 0.2355, 0.2585, 0.8083], ["Si", 0.2361, 0.7653, 0.5111], ["Zr", 0.953, 0.4646, 0.3924], ["O", 0.2498, 0.9855, 0.2966], ["O", 0.5382, 0.4449, 0.7076], ["O", 0.3859, 0.736, 0.4], ["Zr", 0.6295, 0.5823, 0.6573], ["Si", 0.9838, 0.95, 0.3998], ["O", 0.429, 0.4036, 0.5226], ["Zr", 0.4941, 0.4766, 0.325], ["Si", 0.4322, 0.7128, 0.4514], ["Zr", 0.2104, 0.1123, 0.334], ["O", 0.0753, 0.3718, 0.3728], ["O", 0.4758, 0.9996, 0.7535], ["O", 0.0328, 0.9204, 0.3482], ["O", 0.529, 0.0093, 0.631], ["O", 0.0327, 0.4187, 0.455], ["O", 0.5181, 0.1847, 0.5439], ["O", 0.3713, 0.3319, 0.4338], ["O", 0.5164, 0.1304, 0.3067], ["O", 0.0471, 0.3781, 0.8129], ["O", 0.2823, 0.018, 0.6274], ["O", 0.1753, 0.7763, 0.6599], ["Zr", 0.3668, 0.3643, 0.7554], ["O", 0.7655, 0.5215, 0.6643], ["O", 0.586, 0.3831, 0.3565], ["O", 0.6606, 0.8342, 0.3012], ["O", 0.5509, 0.4502, 0.8162], ["O", 0.069, 0.6709, 0.2662], ["O", 0.7762, 0.3031, 0.3944], ["O", 0.2325, 0.285, 0.7044], ["Zr", 0.9579, 0.4547, 0.5132], ["Zr", 0.9692, 0.7225, 0.3166], ["O", 0.713, 0.7256, 0.8407], ["O", 0.8661, 0.124, 0.8133], ["O", 0.5324, 0.226, 0.45], ["Zr", 0.5192, 0.8279, 0.3457], ["O", 0.375, 0.2709, 0.2964], ["O", 0.4767, 0.241, 0.7552], ["Zr", 0.1502, 0.9452, 0.6842], ["Si", 0.7054, 0.7501, 0.2663], ["O", 0.6181, 0.01, 0.3803], ["Si", 0.1522, 0.3716, 0.3222], ["O", 0.1718, 0.3028, 0.504], ["O", 0.4131, 0.0009, 0.2254], ["Zr", 0.5792, 0.2837, 0.8347], ["O", 0.137, 0.3036, 0.9063], ["O", 0.0528, 0.0464, 0.6771], ["Si", 0.0779, 0.1999, 0.6844], ["O", 0.187, 0.5728, 0.7072], ["O", 0.7712, 0.615, 0.7663], ["O", 0.9746, 0.4424, 0.6345], ["Zr", 0.3442, 0.8632, 0.6196], ["O", 0.5586, 0.6472, 0.3688], ["O", 0.9388, 0.5813, 0.4532], ["O", 0.3524, 0.127, 0.3875], ["O", 0.9641, 0.0158, 0.8632], ["O", 0.8944, 0.8837, 0.7652], ["O", 0.7006, 0.8038, 0.2124], ["O", 0.4356, 0.7808, 0.7124], ["O", 0.8981, 0.453, 0.7329], ["O", 0.2827, 0.1011, 0.4858], ["Si", 0.3439, 0.6145, 0.713], ["O", 0.2857, 0.4645, 0.5799], ["O", 0.4029, 0.5699, 0.666], ["O", 0.9602, 0.3196, 0.5564], ["O", 0.743, 0.7491, 0.6926], ["O", 0.119, 0.2173, 0.3128], ["O", 0.7558, 0.3575, 0.5071], ["O", 0.7991, 0.1721, 0.6266], ["O", 0.9175, 0.4338, 0.2253], ["O", 0.2555, 0.2149, 0.5774], ["Zr", 0.7144, 0.0118, 0.4402], ["O", 0.3744, 0.5437, 0.7572], ["O", 0.907, 0.1384, 0.4541], ["Zr", 0.6849, 0.3847, 0.7209], ["Si", 0.0437, 0.7335, 0.434], ["Zr", 0.0256, 0.5807, 0.6833], ["O", 0.0582, 0.2586, 0.6336], ["Si", 0.3715, 0.1886, 0.4417], ["Si", 0.949, 0.2976, 0.6134], ["Zr", 0.3256, 0.0966, 0.557], ["O", 0.253, 0.0063, 0.7441], ["O", 0.9777, 0.2182, 0.7214], ["Si", 0.5516, 0.9171, 0.7394], ["O", 0.9815, 0.7567, 0.7077], ["Si", 0.4598, 0.4655, 0.4692], ["O", 0.103, 0.4422, 0.2819], ["Zr", 0.585, 0.2195, 0.371], ["O", 0.7716, 0.5232, 0.8536], ["O", 0.8522, 0.7619, 0.2748], ["O", 0.8141, 0.6489, 0.3655], ["O", 0.1005, 0.108, 0.4061], ["O", 0.3647, 0.753, 0.4946], ["Si", 0.8497, 0.7532, 0.7316], ["Zr", 0.7932, 0.9198, 0.8131], ["O", 0.6743, 0.0162, 0.7032], ["Si", 0.3927, 0.9913, 0.2837], ["Si", 0.0088, 0.5104, 0.2725], ["Si", 0.6193, 0.2182, 0.4989], ["Si", 0.6981, 0.5893, 0.8199], ["O", 0.6179, 0.5468, 0.4578], ["Si", 0.666, 0.1078, 0.6594], ["O", 0.379, 0.7182, 0.6001], ["O", 0.7159, 0.292, 0.7896], ["Zr", 0.8988, 0.2877, 0.7696], ["O", 0.2915, 0.8901, 0.5504], ["O", 0.8269, 0.9129, 0.4029], ["O", 0.4152, 0.0992, 0.8281], ["O", 0.1807, 0.8087, 0.4649], ["O", 0.0684, 0.6965, 0.38], ["Zr", 0.0755, 0.2314, 0.8416], ["Zr", 0.0882, 0.274, 0.4411], ["O", 0.3133, 0.4627, 0.3291], ["O", 0.4022, 0.8637, 0.3048], ["O", 0.6288, 0.2655, 0.9001], ["O", 0.9193, 0.4906, 0.3213], ["O", 0.6562, 0.2312, 0.6837], ["O", 0.1136, 0.6335, 0.5356], ["H", 0.3502, 0.9207, 0.2083], ["H", 0.4385, 0.239, 0.29], ["H", 0.7616, 0.7954, 0.1908], ["H", 0.8901, 0.3397, 0.2229], ["H", 0.0046, 0.9709, 0.8796], ["H", 0.2266, 0.344, 0.9193], ["H", 0.864, 0.5497, 0.8467], ["H", 0.7034, 0.3268, 0.9197]]}, "structure_after_r2scan": {"lattice_angstrom": [[11.424, 0.0, 0.0], [-5.712, 9.894, 0.0], [0.0, 0.0, 27.898]], "sites_fractional": [["W", 0.1705, 0.6377, 0.0586], ["Se", 0.8382, 0.304, 0.9984], ["Se", 0.8371, 0.3033, 0.1172], ["W", 0.3381, 0.9715, 0.0584], ["Se", 0.0051, 0.6369, 0.9978], ["Se", 0.0039, 0.6376, 0.1183], ["W", 0.1704, 0.1369, 0.0581], ["Se", 0.8381, 0.8042, 0.998], ["Se", 0.8397, 0.8037, 0.1159], ["W", 0.3385, 0.4714, 0.0583], ["Se", 0.0039, 0.1365, 0.9982], ["Se", 0.004, 0.1369, 0.1182], ["W", 0.5051, 0.804, 0.0583], ["Se", 0.1718, 0.4724, 0.9992], ["Se", 0.171, 0.4704, 0.1183], ["W", 0.5048, 0.3039, 0.058], ["Se", 0.1723, 0.9717, 0.9979], ["Se", 0.1709, 0.9705, 0.1181], ["W", 0.6699, 0.6361, 0.0576], ["Se", 0.3376, 0.304, 0.9983], ["Se", 0.3378, 0.3038, 0.118], ["W", 0.8374, 0.9717, 0.0579], ["Se", 0.504, 0.6373, 0.998], ["Se", 0.5051, 0.6373, 0.1182], ["W", 0.6697, 0.1362, 0.0577], ["Se", 0.3378, 0.8043, 0.9987], ["Se", 0.3382, 0.8043, 0.1182], ["W", 0.8379, 0.4717, 0.058], ["Se", 0.5029, 0.1364, 0.9982], ["Se", 0.5053, 0.1383, 0.1181], ["W", 0.0066, 0.8039, 0.0574], ["Se", 0.6708, 0.4702, 0.9978], ["Se", 0.6712, 0.4708, 0.118], ["W", 0.005, 0.3033, 0.0581], ["Se", 0.6705, 0.9702, 0.9978], ["Se", 0.671, 0.9713, 0.1181], ["Si", 0.278, 0.3477, 0.5474], ["O", 0.9835, 0.8422, 0.4376], ["O", 0.5945, 0.593, 0.2705], ["Zr", 0.7163, 0.6975, 0.4103], ["O", 0.601, 0.8086, 0.455], ["O", 0.6398, 0.0976, 0.4851], ["O", 0.6106, 0.8844, 0.7827], ["O", 0.552, 0.6196, 0.5965], ["Si", 0.3956, 0.0832, 0.7689], ["Si", 0.4028, 0.5983, 0.6068], ["O", 0.3876, 0.5582, 0.4604], ["O", 0.2337, 0.2619, 0.8067], ["Si", 0.2387, 0.7706, 0.5124], ["Zr", 0.9535, 0.4717, 0.3927], ["O", 0.2465, 0.9853, 0.2986], ["O", 0.5397, 0.4518, 0.7067], ["O", 0.3884, 0.7402, 0.4005], ["Zr", 0.6325, 0.5863, 0.6563], ["Si", 0.9845, 0.9558, 0.4006], ["O", 0.4289, 0.4067, 0.5229], ["Zr", 0.4945, 0.4815, 0.3243], ["Si", 0.4335, 0.7165, 0.4522], ["Zr", 0.2111, 0.1174, 0.3347], ["O", 0.0767, 0.3788, 0.373], ["O", 0.4707, 0.0032, 0.7512], ["O", 0.0317, 0.9271, 0.3487], ["O", 0.5282, 0.0151, 0.6298], ["O", 0.0337, 0.4255, 0.4553], ["O", 0.52, 0.1927, 0.5449], ["O", 0.3707, 0.3353, 0.4342], ["O", 0.5126, 0.1317, 0.309], ["O", 0.0458, 0.3784, 0.8112], ["O", 0.2832, 0.0223, 0.6287], ["O", 0.1666, 0.7791, 0.6585], ["Zr", 0.3649, 0.3691, 0.7549], ["O", 0.771, 0.5291, 0.6647], ["O", 0.585, 0.3883, 0.3575], ["O", 0.662, 0.8375, 0.3015], ["O", 0.546, 0.4495, 0.8133], ["O", 0.0743, 0.6777, 0.2677], ["O", 0.7771, 0.3096, 0.3951], ["O", 0.2323, 0.2881, 0.7029], ["Zr", 0.958, 0.4609, 0.5136], ["Zr", 0.9751, 0.731, 0.317], ["O", 0.7022, 0.7254, 0.8403], ["O", 0.8613, 0.1261, 0.8106], ["O", 0.5323, 0.2314, 0.4505], ["Zr", 0.5205, 0.8312, 0.3458], ["O", 0.3751, 0.2747, 0.2966], ["O", 0.4728, 0.2439, 0.7529], ["Zr", 0.1457, 0.9486, 0.6841], ["Si", 0.7082, 0.7549, 0.2661], ["O", 0.6209, 0.0119, 0.3811], ["Si", 0.1531, 0.3778, 0.3224], ["O", 0.1703, 0.3041, 0.5042], ["O", 0.4126, 0.0056, 0.2273], ["Zr", 0.5788, 0.2848, 0.8358], ["O", 0.1218, 0.3005, 0.9047], ["O", 0.048, 0.0494, 0.676], ["Si", 0.0774, 0.2046, 0.6832], ["O", 0.181, 0.5783, 0.7064], ["O", 0.7686, 0.6175, 0.7674], ["O", 0.9709, 0.4453, 0.6341], ["Zr", 0.3429, 0.8656, 0.6216], ["O", 0.5612, 0.6497, 0.3691], ["O", 0.9418, 0.5896, 0.4536], ["O", 0.351, 0.1304, 0.3885], ["O", 0.9522, 0.017, 0.8644], ["O", 0.8868, 0.887, 0.767], ["O", 0.7079, 0.8116, 0.2126], ["O", 0.4304, 0.7853, 0.7097], ["O", 0.8947, 0.4566, 0.7331], ["O", 0.2839, 0.1047, 0.4872], ["Si", 0.3374, 0.6176, 0.7118], ["O", 0.2849, 0.4696, 0.5788], ["O", 0.3944, 0.571, 0.6651], ["O", 0.9592, 0.3238, 0.5556], ["O", 0.7388, 0.7505, 0.6938], ["O", 0.1212, 0.2237, 0.3138], ["O", 0.7559, 0.3638, 0.5065], ["O", 0.7984, 0.1751, 0.6259], ["O", 0.9152, 0.4435, 0.2261], ["O", 0.2569, 0.2197, 0.5782], ["Zr", 0.7143, 0.0149, 0.4414], ["O", 0.3694, 0.5478, 0.7562], ["O", 0.9065, 0.1458, 0.4537], ["Zr", 0.6818, 0.3874, 0.7216], ["Si", 0.0483, 0.7415, 0.4345], ["Zr", 0.017, 0.5845, 0.6827], ["O", 0.0584, 0.264, 0.6323], ["Si", 0.3706, 0.1918, 0.4426], ["Si", 0.9477, 0.3017, 0.6128], ["Zr", 0.3276, 0.1012, 0.5585], ["O", 0.2477, 0.0098, 0.744], ["O", 0.9769, 0.2235, 0.7198], ["Si", 0.5465, 0.9203, 0.7379], ["O", 0.9781, 0.7626, 0.7097], ["Si", 0.4598, 0.4691, 0.4695], ["O", 0.102, 0.4451, 0.2817], ["Zr", 0.5852, 0.2256, 0.3719], ["O", 0.7541, 0.5198, 0.8558], ["O", 0.8541, 0.7654, 0.2759], ["O", 0.8195, 0.6546, 0.3668], ["O", 0.1011, 0.1142, 0.4067], ["O", 0.3665, 0.7572, 0.4955], ["Si", 0.8455, 0.7572, 0.7335], ["Zr", 0.7827, 0.9213, 0.8145], ["O", 0.6711, 0.0199, 0.7024], ["Si", 0.39, 0.9926, 0.2851], ["Si", 0.0098, 0.5159, 0.2726], ["Si", 0.6193, 0.2238, 0.4992], ["Si", 0.6899, 0.59, 0.82], ["O", 0.618, 0.5499, 0.4583], ["Si", 0.665, 0.1128, 0.6587], ["O", 0.3779, 0.7234, 0.5992], ["O", 0.7102, 0.2939, 0.7881], ["Zr", 0.897, 0.2914, 0.7682], ["O", 0.2931, 0.8946, 0.5518], ["O", 0.827, 0.9161, 0.4045], ["O", 0.4135, 0.1027, 0.8267], ["O", 0.1843, 0.815, 0.4661], ["O", 0.0742, 0.706, 0.3806], ["Zr", 0.0696, 0.2295, 0.8401], ["Zr", 0.088, 0.2804, 0.4411], ["O", 0.3145, 0.4704, 0.3289], ["O", 0.4009, 0.8656, 0.3059], ["O", 0.6412, 0.2522, 0.8958], ["O", 0.9222, 0.4977, 0.3219], ["O", 0.6564, 0.2375, 0.6826], ["O", 0.1149, 0.6386, 0.5364], ["H", 0.3555, 0.9254, 0.209], ["H", 0.4391, 0.2438, 0.2897], ["H", 0.7734, 0.8094, 0.1914], ["H", 0.8907, 0.3515, 0.2194], ["H", 0.9866, 0.9748, 0.8856], ["H", 0.1769, 0.391, 0.9168], ["H", 0.8462, 0.5628, 0.8665], ["H", 0.7107, 0.2848, 0.9198]]}, "definitions": "The barrier for holes is the channel's valence edge less the insulator's, and that for electrons is the insulator's conduction edge less the channel's. By our own rule, the glass's valence edge passes over one filled level for every 20 anions, which in oxides usually puts it 0.2 to 0.7 eV under the highest, and with nitrogen can put it further. Its conduction edge passes over up to as many empty levels that are spread over fewer than ten atoms.", "run_times": ["r²SCAN and HSE06 on the channel in our DFT code, 2 runs (3 to 12 atoms): 24 to 45 s each on 16 vCPUs (AMD EPYC, Intel Xeon).", "melt, quench and vibrations of the glass with PET-MAD, 6 runs (108 atoms): 3,154 to 3,234 s each on 4 vCPUs (AMD EPYC).", "r²SCAN relaxation of the glass in our DFT code, 6 runs (108 atoms): 109 to 678 s each on 16 vCPUs (AMD EPYC, Intel Xeon).", "levels of the glass in our DFT code, once with HSE06 and twice with dielectric-dependent PBE0, 6 runs (108 atoms): 219 to 726 s each on 16 vCPUs (AMD EPYC, Intel Xeon).", "melt and quench of the film with PET-MAD, 16 runs (138 atoms): 2,340 to 4,537 s each on 4 vCPUs (AMD EPYC).", "relaxation of the sheet on the film with PET-MAD and D3, 16 runs (174 atoms): 453 to 1,020 s each on 4 vCPUs (AMD EPYC).", "r²SCAN+rVV10 relaxation of the stack in our DFT code, 15 runs (174 atoms): 90 to 253 s each on 16 vCPUs (AMD EPYC, Intel Xeon).", "r²SCAN+rVV10 relaxation of the stack in our DFT code, with no result as it stopped with an error, 2 runs: 234 to 244 s each on 16 vCPUs (AMD EPYC)."]}